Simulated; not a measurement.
{"formula": "ScCo2B6", "space_group": "Immm", "property": "Bader charges", "method": {"name": "r²SCAN, with Bader's analysis of the density", "program": "our DFT code", "known_error": "In our tests on over 100 crystals, our DFT code's and VASP's mean charges of an element differed by 0.01 e in the median, and by about 0.3 e at most, in perchlorates, where our DFT code's match a calculation with all the electrons."}, "notes": ["Sites are numbered by element in the order of the structure's list, and are given only where an element's atoms differ by 0.05 e or more.", "A Bader charge is not an oxidation state: in a salt it's usually smaller, and in an alloy it also counts how the atoms share the space.", "Our own script averages the atoms' charges, and gives any maximum of the density on a bond between two like atoms of a non-metal or metalloid to those atoms.", "Electrons between the atoms, as in an electride, count as an atom's unless the density has a maximum there.", "The remaining notes are on the crystal's structure and ground state.", "r²SCAN puts the magnetic metals Cr, Fe and Co too low in energy beside many of their compounds, so one that has been made can seem unstable, most of all where that element is among its competing phases."], "structure": {"cell": {"a": 3.07, "b": 5.84, "c": 8.364}, "sites": [["Sc", "2a", 0, 0, 0], ["Co", "4j", 0.5, 0, 0.3484], ["B", "4h", 0, 0.1568, 0.5], ["B", "8l", 0, 0.2433, 0.3072]], "relaxed_in": "r²SCAN", "starting_structure": "a calculated one from the Alexandria database"}, "values": {"mean_charges_e": {"Sc": 1.7, "Co": 0.24, "B": -0.36}, "charges_of_unlike_sites_e": {"B1": -0.51, "B2": -0.29}, "mean_basin_volumes_Å3": {"Sc": 9.8, "Co": 9.0, "B": 7.9}}, "ground_state": {"method": "r²SCAN", "program": "our DFT code", "energy_above_hull_meV_per_atom": 80, "magnetic_order": "none"}, "run_times": {"this_property": ["Our DFT code, r²SCAN single point with Bader charges (9 atoms, 1,152 k-points): 77 s on 4 vCPUs (Intel Xeon)."]}}